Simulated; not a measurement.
{"formula": "C4H4MnN8O2", "space_group": "P2_1/c", "property": "Bader charges", "method": {"name": "r²SCAN+rVV10, with Bader's analysis of the density", "program": "our DFT code", "known_error": "In our tests on over 100 crystals, our DFT code's and VASP's mean charges of an element differed by 0.01 e in the median, and by about 0.3 e at most, in perchlorates, where our DFT code's match a calculation with all the electrons."}, "notes": ["Sites are numbered by element in the order of the structure's list, and are given only where an element's atoms differ by 0.05 e or more.", "A Bader charge is not an oxidation state: in a salt it's usually smaller, and in an alloy it also counts how the atoms share the space.", "Our own script averages the atoms' charges, and gives any maximum of the density on a bond between two like atoms of a non-metal or metalloid to those atoms.", "The remaining notes are on the crystal's structure and ground state.", "r²SCAN makes azides too stable beside N₂. So an azide can seem stable though the real one would release energy by giving off N₂.", "Without a U, the gap in r²SCAN+rVV10 of a compound with moments on an open d shell can be several times too narrow.", "r²SCAN+rVV10 can choose the wrong magnetic order, or give one to a crystal that really has none."], "structure": {"cell": {"a": 6.268, "b": 9.947, "c": 6.425, "beta": 99.32}, "sites": [["Mn", "2a", 0, 0, 0], ["C", "4e", 0.372, 0.1101, 0.495], ["C", "4e", 0.4761, 0.0618, 0.6832], ["O", "4e", 0.2935, 0.0936, 0.1333], ["N", "4e", 0.0165, 0.6409, 0.7519], ["N", "4e", 0.097, 0.7463, 0.7926], ["N", "4e", 0.1748, 0.6482, 0.3376], ["N", "4e", 0.3961, 0.0484, 0.3125], ["H", "4e", 0.2685, 0.1973, 0.4837], ["H", "4e", 0.4606, 0.1047, 0.8346]], "relaxed_in": "r²SCAN+rVV10", "starting_structure": "a measured one from the Crystallography Open Database"}, "values": {"mean_charges_e": {"Mn": 1.6, "C": 0.5, "O": -0.67, "N": -0.38, "H": 0.19}, "charges_of_unlike_sites_e": {"N1": -0.31, "N2": -0.21, "N3": -0.27, "N4": -0.71}, "mean_basin_volumes_Å3": {"Mn": 9.4, "C": 9.8, "O": 13.4, "N": 12.9, "H": 4.8}}, "ground_state": {"method": "r²SCAN+rVV10", "program": "our DFT code", "energy_above_hull_meV_per_atom": 520, "magnetic_order": "antiferromagnetic"}, "run_times": {"this_property": ["Our DFT code, r²SCAN+rVV10 single point with Bader charges (76 atoms, 60 k-points, spin-polarised): 2.3 min on 16 vCPUs (AMD EPYC)."]}}